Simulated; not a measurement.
{"formula": "Mg2SnGeP4", "space_group": "I-4", "property": "orbital make-up of the electronic states", "method": {"name": "r²SCAN, with Löwdin's projections of the states", "program": "our DFT code", "known_error": "In our tests on 61 crystals, our DFT code and VASP agreed within 0.05 eV on a centre and 1 point on a share nine times in ten, but another choice of orbitals often changes a share by 10 to 60% of itself, and typically moves a centre by 0.1 eV, or by 0.3 for an early metal's d and 0.7 for a metal's p."}, "notes": ["Our DFT code projects the states on free atoms' orbitals, made orthogonal by Löwdin's method, and our own script averages over energy, so counts and shares are approximate.", "A shell's centre is the mean energy of the middle 80% of its filled states, over all its element's atoms, and its marks are the means around their 10% and 90% points. Its count includes its share of the bonds, so a formally empty shell has one too.", "Energies are from the valence-band top, and states are counted down to −17 eV. A shell may have gaps between its marks, so its centre is a mean and needn't be a level. Weight in a distant band can pull a mark far out, and the centre too.", "The shares of the highest filled and the lowest empty state are means over any states that are degenerate with them. Those within 0.3 eV can differ, since a flatter band nearby can outweigh that state.", "The rest of the states lies in shells that aren't named, such as most elements' outer s, or in no orbital, as between the atoms. Most metals' empty p shells aren't projected on, so their neighbours' counts and shares take in part of that weight.", "These states are calculated without spin–orbit coupling, which would split Sn 5p.", "The remaining notes are on the crystal's structure and ground state.", "The gap in r²SCAN is typically 20 to 30% too narrow, by our tests."], "values": {"filled_shells": {"Sn 5s": {"electrons_per_atom": 1.2, "centre_eV": -7.94, "lower_mark_eV": -11.4, "upper_mark_eV": -4.9}, "Sn 5p": {"electrons_per_atom": 2.2, "centre_eV": null, "lower_mark_eV": null, "upper_mark_eV": -1.5}, "Ge 4s": {"electrons_per_atom": 1.2, "centre_eV": -9.61, "lower_mark_eV": -12.1, "upper_mark_eV": -5.8}, "Ge 4p": {"electrons_per_atom": 2.4, "centre_eV": null, "lower_mark_eV": null, "upper_mark_eV": -2.0}, "P 3p": {"electrons_per_atom": 4.2, "centre_eV": -2.13, "lower_mark_eV": -5.1, "upper_mark_eV": -0.5}}, "shares_within_0.3_eV_of_the_valence_band_top_percent": {"P 3p": 93, "Sn 5p": 2, "Ge 4p": 1, "the rest": 4}, "shares_within_0.3_eV_of_the_conduction_band_bottom_percent": {"P 3p": 39, "Ge 4s": 16, "Sn 5p": 11, "Ge 4p": 6, "Sn 5s": 4, "the rest": 24}, "shares_of_the_highest_filled_state_percent": {"P 3p": 95, "Sn 5p": 2, "the rest": 3}, "shares_of_the_lowest_empty_state_percent": {"P 3p": 38, "Sn 5p": 14, "Ge 4s": 12, "Ge 4p": 9, "Sn 5s": 4, "the rest": 23}}, "structure": {"cell": {"a": 5.828, "c": 11.08}, "sites": [["Mg", "2a", 0, 0, 0], ["Mg", "2c", 0, 0.5, 0.25], ["Sn", "2b", 0, 0, 0.5], ["Ge", "2d", 0, 0.5, 0.75], ["P", "8g", 0.2329, 0.2652, 0.6309]], "relaxed_in": "r²SCAN", "starting_structure": "a calculated one from the Open Quantum Materials Database"}, "ground_state": {"method": "r²SCAN", "program": "our DFT code", "energy_above_hull_meV_per_atom": 7, "magnetic_order": "none"}, "notes_on_the_results": {"notes": ["Part of Sn 5p lies far down, among the s bands, which pull its lower mark down to −10.2 eV, and can pull its centre too, which comes out at −4.33 eV, so neither is given as a value.", "Part of Ge 4p lies far down, among the s bands, which pull its lower mark down to −10.2 eV, and can pull its centre too, which comes out at −4.95 eV, so neither is given as a value."]}, "run_times": {"this_property": ["Our DFT code, r²SCAN single point with density of states (8 atoms, 5×5×5 k-mesh, 11×11×11 k-mesh for the density of states): 24 s on 16 vCPUs (AMD EPYC)."]}}